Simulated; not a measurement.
{"formula": "Ag3Cr(PO4)2", "space_group": "C2/m", "property": "refractive index and optical absorption", "method": {"name": "r²SCAN+U by independent particles, moved to HSE06's gap, without excitons, local fields, phonons or spin–orbit coupling", "program": "dft", "known_error": "We have no test on magnets, and in our tests on 54 other crystals with direct gaps over 1.2 eV, it missed the refractive index measured below the gap by 3% on average."}, "notes": ["In a magnet one shift for all transitions is crude, and those within an ion's own shell, which colour many such crystals, are missing.", "The onsets share the error of HSE06's gap. In our tests on 44 magnetic insulators of 3d metals, HSE06 missed the measured gap, mostly an edge of absorption, by 0.7 eV on average, and was usually too wide.", "The remaining notes are on the crystal's structure and ground state.", "In our tests on oxides, the gap in r²SCAN with a U missed measured ones by 0.5 eV on average, and was about as often too wide as too narrow.", "r²SCAN+U can choose the wrong magnetic order, or give one to a crystal that really has none."], "structure": {"cell": {"a": 8.503, "b": 5.314, "c": 7.382, "beta": 95.52}, "sites": [["Ag", "2a", 0, 0, 0], ["Ag", "4i", 0.3463, 0, 0.8354], ["Cr", "2c", 0, 0, 0.5], ["P", "4i", 0.3355, 0, 0.3034], ["O", "4i", 0.2239, 0, 0.4514], ["O", "4i", 0.2454, 0, 0.1117], ["O", "8j", 0.0549, 0.265, 0.6864]], "relaxed_in": "r²SCAN+U (U = 1 eV on Cr)", "starting_structure": "a guess, made by putting other elements into another crystal's structure, and relaxing or resizing it with learned potentials"}, "values": {"refractive_index_at_long_wavelengths": 1.93, "electronic_permittivity": 3.74, "refractive_index_at_589_nm": 1.97, "refractive_index_at_589_nm_by_polarisation": {"nearly perpendicular to the ab plane": 1.96, "at 10° from a": 1.98, "nearly perpendicular to the ac plane": 1.99}, "birefringence_at_long_wavelengths": 0.025, "birefringence_at_589_nm": 0.03, "abbe_number": 31, "onset_of_direct_absorption_at_1_per_μm_eV": 4.0, "onset_above_band_gap_eV": 0.66, "onset_of_direct_absorption_at_10_per_μm_eV": 4.65, "direct_absorption_at_589_nm_per_μm": 0, "efficiency_of_an_ideal_solar_cell_0.5_μm_thick_by_direct_absorption_percent": 0.1}, "ground_state": {"method": "r²SCAN+U", "program": "dft", "energy_above_hull_meV_per_atom": 3, "magnetic_order": "antiferromagnetic"}, "notes_on_the_results": {"notes": ["Every transition is moved up by 1.18 eV, which makes the least direct gap 3.42 eV, as in HSE06. The band gap in HSE06 is 3.35 eV, and without phonons nothing is absorbed between the two.", "The transition across r²SCAN+U's least direct gap is forbidden or nearly so: its Kane energy 2|p|²/m is under 0.01 eV. The first transition at that point whose mean Kane energy is 1 eV or more lies 2.74 eV higher.", "Direct absorption that is under 1 per μm, but can still matter in a thick piece, begins at the least direct gap of 3.42 eV.", "Some polarisation reaches 1 per μm at 3.95 eV, and at 4.11 eV all of them do, a spread of 0.16 eV. The first polarisation lies at 9° from c and the last nearly perpendicular to the bc plane, 86° apart.", "Up to 10 eV, the mean ε₂, smoothed, has peaks of 2.8 at 7.1 eV and 3.5 at 8.6 eV."]}, "run_times": {"this_property": ["HSE06 single point with band energies (28 atoms, 24 k-points, bands at 5 k-points, spin-polarised): 1.9 min on 16 vCPUs (AMD EPYC).", "r²SCAN+U single point with independent-particle optics, 2 runs (28 atoms, 128 k-points, spin-polarised): 60 s (1 k-point for the optics, 49 empty bands) and 88 min (86 empty bands) on 16 vCPUs (AMD EPYC).", "Together these used 24 vCPU-hours."]}}